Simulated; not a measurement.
{"formula": "YMg9Ag3", "space_group": "C2/m", "property": "relaxed structure and formation energy", "method": {"name": "r²SCAN", "program": "dft", "known_error": "On alloys and other crystals with few anions or none in our tests, it missed measured formation enthalpies by 0.05 eV per atom and volumes by 1.5% on average. Its competing phases and elements may have used any of our builds. Put on one zero, their energies agreed within 0.13 meV per atom in nine of ten, but about one magnetic run in fifty ended in another state."}, "notes": ["A learned potential took the relaxation's first steps, and DFT finished it. No distortion of lower symmetry was looked for, except any that an order of spins or orbitals brings, so the crystal may be unstable against one.", "The hull is built from a list of measured and predicted phases of these elements, in the same method. Most of those were relaxed by a learned potential and then loosely by DFT, which in a few left the potential's cell as it was.", "In our tests the cohesive energies of 22 transition metals missed by 0.4 eV per atom on average, and a compound carries its elements' errors in proportion.", "The states at the Fermi level are averaged over about 0.1 eV.", "A label such as Mg1 counts that element's sites, in the structure's order.", "The formation energy is relative to hcp Y (ferromagnetic in r²SCAN, unlike the real metal; the moments lower that metal by about 40 meV per Y atom), hcp Mg and fcc Ag.", "Our list of phases has no other structure of this formula, so none was compared."], "values": {"formation_energy_eV_per_atom": -0.141, "energy_above_hull_meV_per_atom": 11, "cohesive_energy_eV_per_atom": 2.3, "band_gap_eV": 0.0, "states_at_fermi_level_per_eV_per_atom": 0.52, "unenhanced_sommerfeld_coefficient_mJ_per_K2_per_mol_of_atoms": 1.24, "density_g_per_cm3": 3.8, "volume_Å3_per_atom": 21.22, "magnetic_order": "none", "dimensions_of_bonding": 3, "is_polar": false, "nearest_neighbours_Å": {"Ag–Ag": 2.81, "Mg–Ag": 2.81, "Y–Mg": 3.42}, "neighbours": {"Y": "14 Mg at 3.42 to 3.73 Å and 6 Ag (4 at 3.78 and 2 at 3.79 Å)", "Mg1": "2 Ag at 2.81 Å, 8 Mg (4 at 2.94 and 4 at 3.05 Å) and 2 Y at 3.73 Å [icosahedron]", "Mg2": "3 Ag (1 at 2.84, 1 at 2.85 and 1 at 2.86 Å), 7 Mg at 2.93 to 3.29 Å and 2 Y at 3.51 and 3.53 Å [distorted icosahedron]", "Mg3": "3 Ag (1 at 2.91, 1 at 2.97 and 1 at 3.07 Å), 10 Mg at 3.05 to 3.63 Å and 1 Y at 3.42 Å", "Ag1": "10 Mg (2 at 2.81, 4 at 2.86 and 4 at 3.07 Å) and 2 Y at 3.79 Å [icosahedron]", "Ag2": "2 Ag at 2.81 Å, 8 Mg at 2.84 to 2.97 Å and 2 Y at 3.78 Å [icosahedron]"}, "lowest_mixture_of_other_formulas": [{"formula": "Y5Mg16Ag5", "space_group": "Cmcm", "share_of_atoms": 0.4, "formation_energy_eV_per_atom": -0.183, "structure_is_by_analogy": true}, {"formula": "Mg26Ag7", "space_group": "Fm-3", "share_of_atoms": 0.381, "formation_energy_eV_per_atom": -0.117, "structure_is_from": "the Materials Project"}, {"formula": "Mg2Ag", "space_group": "Fd-3m", "share_of_atoms": 0.219, "formation_energy_eV_per_atom": -0.16, "structure_is_from": "Alexandria"}], "energy_above_that_mixture_meV_per_atom": 11}, "structure": {"cell": {"a": 5.628, "b": 14.052, "c": 7.468, "beta": 110.91}, "sites": [["Y", "2a", 0, 0, 0], ["Mg", "2c", 0, 0, 0.5], ["Mg", "8j", 0.0975, 0.3919, 0.2097], ["Mg", "8j", 0.1701, 0.176, 0.3387], ["Ag", "2d", 0, 0.5, 0.5], ["Ag", "4e", 0.25, 0.25, 0]], "relaxed_in": "r²SCAN", "before_relaxation": {"source": "a calculated one from the Alexandria database", "space_group": "C2/m", "cell": {"a": 5.607, "b": 14.132, "c": 7.595, "beta": 111.25}, "sites": [["Y", "2a", 0, 0, 0], ["Mg", "2c", 0, 0, 0.5], ["Mg", "8j", 0.097, 0.3923, 0.2083], ["Mg", "8j", 0.1718, 0.1764, 0.3392], ["Ag", "2d", 0, 0.5, 0.5], ["Ag", "4e", 0.25, 0.25, 0]]}}, "notes_on_the_results": {"notes": ["The relaxed crystal is itself among the listed phases, one from Alexandria.", "No lower state came from starting with parallel or opposed spins."]}, "run_times": {"relaxation_and_ground_state": ["The learned potential PET-MAD, first guess at the structure, which DFT may not use (13 atoms): 15 s on 4 vCPUs (AMD EPYC).", "r²SCAN single point, 3 runs (13 atoms): from 15 s (160 k-points, light settings) to 22 s (45 k-points, spin-polarised) on 4 vCPUs (AMD EPYC), summing to 55 s.", "r²SCAN single point, 8 runs: from 12 s (13 atoms, 375 k-points) to 39 s (26 atoms, 80 k-points, spin-polarised, light settings) on 16 vCPUs (AMD EPYC), summing to 3.0 min.", "r²SCAN relaxation, 2 runs (13 atoms, 4 steps): 13 s (160 k-points) and 24 s (375 k-points) on 16 vCPUs (AMD EPYC).", "r²SCAN single point with band energies (13 atoms, 192 k-points, bands at 243 k-points): 18 s on 16 vCPUs (AMD EPYC).", "Together these used 68 vCPU-minutes."]}}